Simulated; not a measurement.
{"material": "amorphous Sb₅₃Se₄₇", "nominal_atomic_percent": {"Sb": 53.0, "Se": 47.0}, "how_its_cells_were_made": "A learned potential (a NEP) cooled 6 melts of about 100 atoms (starting temperature 1200 K) at 0.7 K/ps, under 0.3 GPa, and another, PET-MAD, annealed them. VASP, in r²SCAN+rVV10 without spin, then relaxed each glass's atoms and volume at 0 K. The melts were cooled under a load, which was chosen to bring six trial glasses near their measured densities. So fast a quench leaves more disorder than a real glass has, and the composition may really crystallise or unmix.", "cell": "Number 1 of 6. One cell's values scatter about the glass's.", "atoms_in_the_cell": {"Sb": 52, "Se": 46}, "structure": {"method": "A learned potential's quench, last relaxed in r²SCAN+rVV10 by our DFT code.", "cubic_cell_side_angstrom": 14.42, "positions_angstrom": {"Sb": [[5.84, 11.26, 10.87], [2.69, 12.74, 2.45], [10.35, 2.05, 5.52], [4.01, 8.75, 7.17], [9.0, 3.23, 1.75], [0.29, 2.4, 8.35], [14.26, 3.28, 13.87], [14.4, 6.26, 14.26], [13.47, 5.62, 5.83], [9.31, 6.03, 7.85], [3.24, 9.71, 11.49], [4.09, 3.74, 10.68], [0.19, 3.49, 4.26], [13.21, 12.34, 13.11], [8.24, 13.99, 2.99], [2.7, 12.15, 13.72], [6.52, 1.65, 10.37], [4.1, 0.53, 3.84], [9.99, 7.23, 11.42], [0.17, 14.15, 2.32], [7.16, 5.43, 1.45], [12.04, 14.18, 7.75], [7.4, 3.05, 12.78], [0.61, 10.15, 14.31], [4.4, 8.34, 13.77], [5.22, 13.7, 8.13], [1.57, 6.16, 2.28], [12.76, 8.37, 8.25], [4.2, 3.38, 0.79], [2.08, 5.91, 10.65], [10.19, 1.26, 9.47], [8.17, 7.59, 3.14], [10.93, 7.96, 4.06], [5.56, 10.97, 2.51], [1.68, 10.49, 4.02], [11.89, 3.92, 10.78], [0.53, 8.68, 11.8], [9.34, 8.5, 0.57], [8.51, 11.06, 2.8], [9.58, 0.19, 13.41], [2.65, 8.77, 1.64], [4.77, 0.16, 12.14], [11.41, 11.85, 0.96], [12.1, 10.44, 6.26], [2.9, 13.83, 6.38], [13.42, 10.51, 10.11], [9.44, 11.1, 11.52], [6.29, 5.84, 5.74], [3.3, 3.49, 6.2], [8.44, 12.75, 6.59], [11.54, 4.63, 1.72], [1.23, 11.2, 8.37]], "Se": [[0.1, 3.43, 11.28], [13.32, 11.91, 2.73], [11.7, 3.15, 13.85], [0.06, 1.45, 5.83], [7.02, 7.24, 7.82], [7.54, 9.31, 11.45], [12.26, 3.61, 8.14], [10.23, 13.83, 4.73], [1.61, 4.85, 7.65], [14.42, 7.34, 4.04], [3.12, 1.56, 7.98], [6.49, 13.68, 4.95], [5.61, 3.82, 7.25], [8.52, 12.23, 13.73], [2.98, 2.05, 12.36], [3.85, 10.76, 5.37], [2.48, 1.97, 2.13], [9.55, 6.17, 13.83], [10.87, 11.85, 8.16], [8.28, 14.09, 10.42], [3.86, 6.76, 5.48], [4.15, 7.51, 10.19], [12.46, 6.44, 11.13], [5.7, 4.96, 12.33], [11.74, 8.39, 1.62], [1.47, 8.7, 7.62], [11.56, 14.07, 11.87], [3.54, 13.32, 10.12], [9.09, 4.91, 10.19], [8.63, 1.91, 7.45], [10.14, 8.46, 8.49], [5.32, 4.34, 3.0], [5.31, 8.46, 2.59], [5.12, 10.97, 14.21], [2.45, 5.99, 13.35], [6.15, 1.65, 0.28], [14.27, 11.89, 6.23], [8.42, 10.47, 5.35], [10.9, 14.38, 1.27], [12.6, 2.54, 2.93], [13.98, 14.18, 9.37], [11.27, 9.59, 12.59], [6.1, 11.17, 8.27], [8.28, 2.89, 4.22], [11.11, 5.42, 4.59], [0.27, 14.25, 14.11]]}}, "density": {"method": "The volume that VASP's r²SCAN+rVV10 gave after the learned potential's quench.", "known_error": "It was about 4% under the measured density in 32 chalcogenide glasses and films.", "g_per_cm3": 5.52}, "thermal_conductivity": {"method": "Calculated by the harmonic theory of Allen and Feldman, in r²SCAN+rVV10 without spin, by our plane-wave PAW DFT code. That relaxed the cell's atoms again at its volume, to 0.003 eV/Å, and found its force constants by perturbation theory, at 300 eV and Γ. They were interpolated to 4×4×4 wavevectors. The long-ranged forces of the Born charges are left out in this cell, where the filled and empty levels at that k-point, which may be a defect's, lie within 0.5 eV, and the levels there are smeared by 0.05 eV. A mode's diffusivity sums its couplings to the others by the heat flux, and we gave that sum's delta function a Gaussian's standard deviation of 0.32 meV, which is four spacings of the lower half of the modes. The modes have Bose–Einstein statistics, and the structure is frozen at every temperature. Anharmonicity, the long free paths of sound waves, any electrons' heat and a film's interfaces are left out.", "known_error": "It usually reads low, and it failed its check on changes. For about 35 chalcogenide glasses and films at room temperature, it gave a median of about 0.75 of the measured value, and 0.6 to 1.15 for eight in ten. Most bulk selenides read about 0.7, as did Ge₂Sb₂Te₅, the best-measured film, while one laboratory's films and two Te-rich glasses mostly read high. It followed the changes among bulk Ge–Ga–Se glasses, but among like tellurides it did worse than assuming none. Other temperatures are unchecked, and many such glasses soften or crystallise below 600 K.", "at_300_k_w_per_m_k": 0.17, "along_x_y_and_z_at_300_k_w_per_m_k": [0.181, 0.158, 0.17], "by_temperature_w_per_m_k": {"100 K": 0.155, "150 K": 0.163, "200 K": 0.167, "250 K": 0.169, "300 K": 0.17, "400 K": 0.171, "500 K": 0.171, "600 K": 0.171}}, "run_times": ["r²SCAN+rVV10 relaxation, perturbation theory and Allen–Feldman sums in our DFT code (98 atoms): 993 s on 16 vCPUs (AMD EPYC)."]}